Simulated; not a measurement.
{"formula": "SrRhPtSi2", "space_group": "I-4m2", "property": "plasma frequency and Fermi velocity", "method": {"name": "r²SCAN", "program": "The DFT code and BoltzTraP2 26.3.1", "known_error": "In our tests on 28 metals, its plasma frequencies missed the measured ones by 13% in the median and were mostly too high, most of all in the magnets Fe and FeSn, at 1.7 and 2.6 times the measured."}, "notes": ["BoltzTraP2 interpolated the bands from 210 irreducible k-points. The sums over the Fermi surface are at 300 K, without spin–orbit coupling. The plasma frequency is Drude's, unscreened. All electrons are taken to have one mean free path λ, which isn't calculated. Correlations that make electrons heavier are left out."], "structure": {"cell": {"a": 4.141, "c": 10.449}, "sites": [["Sr", "2a", 0, 0, 0], ["Rh", "2c", 0, 0.5, 0.25], ["Pt", "2d", 0, 0.5, 0.75], ["Si", "4e", 0, 0, 0.3726]], "relaxed_in": "r²SCAN", "starting_structure": "a calculated one from the Alexandria database"}, "values": {"plasma_frequency_eV": 4.12, "rms_fermi_velocity_1e5_m_per_s": 4.33, "resistivity_times_mean_free_path_1e-16_ohm_m2": 14.6, "lowest_plasma_frequency_eV": 4.01, "highest_plasma_frequency_eV": 4.33, "resistivity_times_mean_free_path_along_best_axis_1e-16_ohm_m2": 13.8, "resistivity_times_mean_free_path_along_worst_axis_1e-16_ohm_m2": 16.5}, "ground_state": {"method": "r²SCAN", "program": "dft", "energy_above_hull_meV_per_atom": 58, "magnetic_order": "none"}, "notes_on_the_results": {"notes": ["The plasma frequency is 4.01 eV in the ab plane and 4.33 along c, with a root mean square of 4.12. On their own k-mesh, these sums have 0.62 states per eV and atom at the Fermi level.", "The resistivity times λ is 13.8 × 10⁻¹⁶ Ω m² in the ab plane and 16.5 along c, with a harmonic mean of 14.6."]}, "run_times": {"this_property": ["r²SCAN single point with band energies, 3 runs (5 atoms, 512 k-points): from 12 s (bands at 89 k-points) to 28 s (bands at 320 k-points) on 4 vCPUs (AMD EPYC), summing to 58 s.", "BoltzTraP2, band interpolation and Boltzmann transport, 2 runs (5 atoms, 4 bands): 5 s (89 irreducible k-points) and 6 s (210 irreducible k-points) on 4 vCPUs (AMD EPYC).", "Together these used 4.6 vCPU-minutes."]}}